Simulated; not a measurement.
{"formula": "BaIr4In2Sn4", "space_group": "I-42m", "property": "refractive index and optical absorption", "method": {"name": "r²SCAN by independent particles, moved to HSE06's gap, without excitons, local fields, phonons or spin–orbit coupling", "program": "dft", "known_error": "In our test on PbTe, whose gap spin–orbit coupling nearly closes, this method falsely made it a solar cell of 28% efficiency."}, "notes": ["If p, d or f levels of Ir form a band edge, spin–orbit coupling mixes them, which can brighten a weak or forbidden transition, though not one that parity forbids, and can shrink the spread between polarisations.", "The onsets share the error of HSE06's gap. In our tests on nine compounds of Pd, Pt or Ir without moments, none an oxide, fluoride or chloride, HSE06 missed the measured gap by 0.3 eV on average, either way.", "Coordinates of k are in the reciprocal axes of the conventional cell.", "The remaining notes are on the crystal's structure and ground state.", "In an intermetallic compound, boride, carbide or silicide of a transition metal, the gap in r²SCAN can be too wide as well as too narrow.", "With spin–orbit coupling a gap in r²SCAN is usually too narrow, so it needn't be nearer the real one than the gap without."], "caution": "Some of these results are doubtful; see the notes after them.", "values": {"refractive_index_at_long_wavelengths": 4.58, "electronic_permittivity": 20.9, "refractive_index_at_589_nm": 4.9, "refractive_index_at_589_nm_by_polarisation": {"across c": 4.8, "along c": 5.11}, "birefringence_at_long_wavelengths": 0.259, "birefringence_at_589_nm": 0.308, "abbe_number": null, "onset_of_direct_absorption_at_1_per_μm_eV": 0.64, "onset_above_band_gap_eV": 0.24, "onset_of_direct_absorption_at_10_per_μm_eV": 1.12, "direct_absorption_at_589_nm_per_μm": 36, "efficiency_of_an_ideal_solar_cell_0.5_μm_thick_by_direct_absorption_percent": 8.8}, "structure": {"cell": {"a": 7.13, "c": 9.623}, "sites": [["Ba", "2a", 0, 0, 0], ["Ir", "8i", 0.1635, 0.1635, 0.4125], ["In", "4c", 0, 0.5, 0], ["Sn", "8i", 0.1822, 0.1822, 0.698]], "relaxed_in": "r²SCAN", "starting_structure": "a calculated one, made by putting other elements into a structure from the Materials Project or the Crystallography Open Database and relaxing it with the learned potential PET-OMat"}, "ground_state": {"method": "r²SCAN", "program": "dft", "energy_above_hull_meV_per_atom": 0, "magnetic_order": "none"}, "notes_on_the_results": {"notes": ["Spin–orbit coupling takes much of HSE06's gap, so this spectrum, which lacks it, may be far from the real one.", "Every transition is moved up by 0.17 eV, which makes the least direct gap 0.58 eV, as in HSE06. The band gap in HSE06 is 0.40 eV, and without phonons nothing is absorbed between the two.", "The transition across r²SCAN's least direct gap, at a point near k = (0.3, 0, 0.25), is weak: its Kane energy 2|p|²/m is 0.05 eV, as a mean over polarisations (0.06 across c and 0.03 along c). The first transition at that point whose mean Kane energy is 1 eV or more lies 1.84 eV higher.", "Some polarisation reaches 1 per μm at 0.62 eV, and at 0.78 eV all of them do, a spread of 0.16 eV. By axis, it is first reached at 0.62 eV across c and 0.78 eV along c.", "Up to 8 eV, the mean ε₂, smoothed by 0.1 eV, has a peak of 25 at 2.7 eV.", "Light of 589 nm lies above the direct gap, so the index there is the real part of a complex one, which we haven't tested and which can change fast with the wavelength. The mean index rises by 0.0223 from 656 to 486 nm, for an Abbe number of 174.5, which doesn't count, since the crystal absorbs at or near those wavelengths.", "Sunlight (AM1.5G) offers 66.9 mA/cm² above the band gap of 0.40 eV, of which a film 500 nm thick on a mirror, with no reflection at its front, absorbs 61.5 by direct transitions. With only the radiative loss of a perfect absorber with that gap, a film's efficiency would be 8.8%.", "Spin–orbit coupling, which is left out, narrows the least direct gap by 0.16 eV, and may move the onsets by as much. A solar cell's efficiency could be far from this one.", "The remaining notes are on the crystal's structure and ground state.", "Spin–orbit coupling takes the ground state's density of states at the Fermi level from 0.00 to 0.03 per eV per atom."]}, "run_times": {"this_property": ["HSE06 single point with band energies, 3 runs (11 atoms, 75 k-points): from 42 s (bands at 7 k-points) to 62 s (bands at 17 k-points) on 16 vCPUs (AMD EPYC), summing to 2.6 min.", "r²SCAN single point with independent-particle optics (11 atoms, 5×5×5 k-mesh, 152 bands, k·p interpolation between the k-points): 91 s on 4 vCPUs (AMD EPYC).", "r²SCAN single point with independent-particle optics (11 atoms, 5×5×5 k-mesh, 1 k-point for the optics, 40 empty bands): 34 s on 4 vCPUs (AMD EPYC).", "Together these used 50 vCPU-minutes."]}}